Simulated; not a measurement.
{"formula": "Ti6PtTe2", "space_group": "P-62m", "property": "electric field gradients and quadrupole couplings", "method": {"name": "r²SCAN", "program": "dft", "known_error": "These runs use's own PAW data, which differ from the ground state's."}, "notes": ["The gradients are for atoms at rest. Vzz is the tensor's principal value of largest size. A coupling is the size of eQVzz/h, for the isotope's tabulated quadrupole moment Q (Stone, IAEA, INDC(NDS)-0833, 2021). A site's number counts its element's sites in the structure's order.", "Spin–orbit coupling is left out, which can move the gradients at and beside Pt and Te. In our tests it moved some heavy elements' by next to nothing, and Bi's in Bi₂Se₃ by over half.", "We haven't compared a gradient at Pt with measurement, so the known error doesn't cover it."], "caution": "Some of these results are doubtful; see the notes after them.", "values": {"sites": {"Ti1": {"Vzz_1e21_V_per_m2": -4.78, "asymmetry": 0.74, "isotope": "49Ti", "quadrupole_coupling_size_MHz": 28.6, "highest_NQR_line_MHz": 5.76}, "Ti2": {"Vzz_1e21_V_per_m2": 2.8, "asymmetry": 0.32, "isotope": "49Ti", "quadrupole_coupling_size_MHz": 16.7, "highest_NQR_line_MHz": 3.54}, "Pt": {"Vzz_1e21_V_per_m2": 21.1, "asymmetry": 0.0, "Vzz_axis": "along c"}, "Te": {"Vzz_1e21_V_per_m2": -2.05, "asymmetry": 0.0}}}, "structure": {"cell": {"a": 7.251, "c": 3.571}, "sites": [["Ti", "3f", 0.4064, 0, 0], ["Ti", "3g", 0.7501, 0, 0.5], ["Pt", "1a", 0, 0, 0], ["Te", "2d", "1/3", "2/3", 0.5]], "relaxed_in": "r²SCAN", "starting_structure": "a calculated one from the Open Quantum Materials Database"}, "ground_state": {"method": "r²SCAN", "program": "dft", "energy_above_hull_meV_per_atom": 89, "magnetic_order": "none"}, "notes_on_the_results": {"notes": ["By Löwdin's projections in the DFT code, Pt's d orbitals hold 8.78 electrons, and dxy + dx²−y² − (dxz + dyz)/2 − dz² is +0.04, with z along the axis of Vzz. These counts move charge from anions to cations, so they compare only between sites with like neighbours, and to about 0.03 electron. A positive imbalance makes Vzz more positive, but uneven p orbitals, which aren't counted, often outweigh it.", "The gradient at Pt is what is left of large parts that cancel.", "At Ti1, Ti2 and Te, a coarser mesh of k-points may change the gradient by up to a quarter, or by 0.04 × 10²¹ V/m² where it is small."]}, "run_times": {"this_property": ["r²SCAN single point with electric field gradients (9 atoms, 3,312 k-points): 1.8 min on 4 vCPUs (Intel Xeon).", "r²SCAN single point with electric field gradients on a coarser k-mesh as a check (9 atoms, 1,458 k-points): 2.1 min on 4 vCPUs (Intel Xeon).", "r²SCAN single point (9 atoms, 686 k-points): 26 s on 4 vCPUs (AMD EPYC).", "Together these used 17 vCPU-minutes."]}}